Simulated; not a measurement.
{"formula": "Y2Au6Zn", "space_group": "P-3m1", "property": "relaxed structure and formation energy", "method": {"name": "r²SCAN", "program": "dft", "known_error": "On alloys and other crystals with few anions or none in our tests, it missed measured formation enthalpies by 0.05 eV per atom and volumes by 1.5% on average. Its competing phases and elements may have used any of our builds. Put on one zero, their energies agreed within 0.13 meV per atom in nine of ten, but about one magnetic run in fifty ended in another state."}, "notes": ["A learned potential took the relaxation's first steps, and DFT finished it. No distortion of lower symmetry was looked for, except any that an order of spins or orbitals brings, so the crystal may be unstable against one.", "The values with spin–orbit coupling rest on a further run, with no atom moved. All the others leave it out.", "The hull is built from a list of measured and predicted phases of these elements, in the same method. Most of those were relaxed by a learned potential and then loosely by DFT, which in a few left the potential's cell as it was.", "In our tests the cohesive energies of 22 transition metals missed by 0.4 eV per atom on average, and a compound carries its elements' errors in proportion.", "The states at the Fermi level are averaged over about 0.1 eV.", "The formation energy is relative to hcp Y (ferromagnetic in r²SCAN, unlike the real metal; the moments lower that metal by about 40 meV per Y atom), fcc Au and hcp Zn.", "Our list of phases has no other structure of this formula, so none was compared."], "values": {"formation_energy_eV_per_atom": -0.636, "energy_above_hull_meV_per_atom": 67, "cohesive_energy_eV_per_atom": 4.0, "band_gap_eV": 0.0, "states_at_fermi_level_per_eV_per_atom": 0.36, "unenhanced_sommerfeld_coefficient_mJ_per_K2_per_mol_of_atoms": 0.84, "density_g_per_cm3": 13.15, "volume_Å3_per_atom": 19.99, "magnetic_order": "none", "formation_energy_with_spin_orbit_eV_per_atom": -0.644, "band_gap_with_spin_orbit_eV": 0.0, "states_at_fermi_level_with_spin_orbit_per_eV_per_atom": 0.37, "dimensions_of_bonding": 3, "is_polar": false, "nearest_neighbours_Å": {"Au–Zn": 2.56, "Y–Au": 3.07}, "neighbours": {"Y": "12 Au (3 at 3.07, 6 at 3.19 and 3 at 3.21 Å) [distorted anticuboctahedron]", "Au": "1 Zn at 2.56 Å, 4 Au (2 at 2.83 and 2 at 2.85 Å) and 4 Y (1 at 3.07, 2 at 3.19 and 1 at 3.21 Å)", "Zn": "6 Au at 2.56 Å [octahedron, angles 83 to 97°]"}, "shortest_distances_of_other_pairs_Å": {"Y–Zn": 3.72}, "lowest_mixture_of_other_formulas": [{"formula": "YAu3", "space_group": "Pmmn", "share_of_atoms": 0.444, "formation_energy_eV_per_atom": -0.759, "structure_is_from": "the Materials Project"}, {"formula": "YAu4Zn2", "space_group": "I4/mmm", "share_of_atoms": 0.389, "formation_energy_eV_per_atom": -0.548, "structure_is_by_analogy": true}, {"formula": "YAu2", "space_group": "I4/mmm", "share_of_atoms": 0.167, "formation_energy_eV_per_atom": -0.919, "structure_is_from": "the Materials Project"}], "energy_above_that_mixture_meV_per_atom": 67}, "structure": {"cell": {"a": 6.223, "c": 5.364}, "sites": [["Y", "2d", "1/3", "2/3", 0.1783], ["Au", "6i", 0.1816, 0.8184, 0.6931], ["Zn", "1a", 0, 0, 0]], "relaxed_in": "r²SCAN", "before_relaxation": {"source": "a calculated one from the Alexandria database", "space_group": "P-3m1", "cell": {"a": 6.252, "c": 5.462}, "sites": [["Y", "2d", "1/3", "2/3", 0.1748], ["Au", "6i", 0.1812, 0.8188, 0.6933], ["Zn", "1a", 0, 0, 0]]}}, "notes_on_the_results": {"notes": ["No lower state came from starting with parallel or opposed spins."]}, "run_times": {"relaxation_and_ground_state": ["The learned potential PET-MAD, first guess at the structure, which DFT may not use (9 atoms): 12 s on 4 vCPUs (Intel Xeon).", "r²SCAN single point, 8 runs (9 atoms): from 14 s (80 k-points, spin-polarised) to 29 s (576 k-points) on 4 vCPUs (Intel Xeon), summing to 2.9 min.", "r²SCAN single point, 4 runs (18 atoms, spin-polarised, light settings): from 7 s (144 k-points) to 17 s (90 k-points) on 16 vCPUs (AMD EPYC), summing to 48 s.", "r²SCAN relaxation (9 atoms, 243 k-points, 6 steps): 9 s on 16 vCPUs (AMD EPYC).", "r²SCAN single point with band energies (9 atoms, 384 k-points, bands at 142 k-points): 7 s on 16 vCPUs (AMD EPYC).", "r²SCAN single point with density of states (9 atoms, 150 k-points, 1,200-point k-mesh for the density of states): 12 s on 16 vCPUs (AMD EPYC).", "r²SCAN+SOC single point with density of states (9 atoms, 150 k-points, 1,200-point k-mesh for the density of states): 26 s on 16 vCPUs (Intel Xeon).", "Together these used 40 vCPU-minutes."]}}